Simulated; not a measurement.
{"formula": "YPd5Al2", "space_group": "I4/mmm", "property": "surface energy and work function", "of": {"face": "(1 0 1)", "termination": "half a plane of Pd, with Pd at 0.57 Å and Al at 0.98 Å beneath it as cut"}, "method": {"name": "r²SCAN on a slab", "program": "dft", "known_error": "In our r²SCAN tests, work functions were 0.2 eV too low on average and up to 0.7 (37 faces of 16 crystals), and five elements' mean surface energies within 21% of measurement; compounds' are untested."}, "notes": ["The surface stress is rough: in our test on one face of a metal, it went from 0.8 to 1.9 N/m with the mesh and the thickness.", "The cut leaves half of one plane on each side, and a face that ends in a whole plane can have very different values.", "The cut breaks 25.2 Pd–Pd (2.91 to 2.98 Å), 12.6 Pd–Al (2.55 to 2.61 Å), 12.6 Y–Pd (2.91 to 2.98 Å) and 6.3 Al–Al (2.91 Å) bonds per nm², for the two new faces together.", "The slab is bare and stoichiometric. A learned potential (PET-OMat) chose its cut and starting positions, from which r²SCAN relaxed it. A reconstruction may have been missed, and no other thickness was tried."], "structure": {"cell": {"a": 4.111, "c": 14.871}, "sites": [["Y", "2a", 0, 0, 0], ["Pd", "2b", 0, 0, 0.5], ["Pd", "8g", 0, 0.5, 0.1448], ["Al", "4e", 0, 0, 0.2533]], "relaxed_in": "r²SCAN", "starting_structure": "a calculated one from the Materials Project", "slab": {"atoms": 48, "thickness_A": 11.9, "surface_cell": {"a": 7.98, "b": 8.22, "gamma": 75.1}}}, "values": {"surface_energy_J_per_m2": 1.68, "work_function_eV": 4.42, "tensile_surface_stress_averaged_over_directions_N_per_m": 1.4, "outer_atoms_move_out_from_slab_middle_A": {"Pd": -0.18}}, "ground_state": {"method": "r²SCAN", "program": "dft", "energy_above_hull_meV_per_atom": 0, "magnetic_order": "none"}, "notes_on_the_results": {"notes": ["Another cut of this face gives 1.69 J/m², as the mean of its two sides."]}, "run_times": {"this_property": ["The learned potential PET-OMat, first guess at the structure, which DFT may not use (8 atoms): 14 s on 4 vCPUs (AMD EPYC).", "The learned potential PET-OMat, screening and relaxations of candidate slabs, 3 runs (at most 112 atoms): from 32 s (1 face) to 3.4 min (14 faces) on 16 vCPUs, summing to 4.6 min.", "r²SCAN relaxation in a fixed cell, 5 runs (cell with vacuum): from 10 s (16 atoms, 81 k-points, 4 steps) to 6.0 min (64 atoms, 20 k-points, 9 steps) on 16 vCPUs (AMD EPYC), summing to 9.3 min.", "r²SCAN single point, 4 runs: from 32 s (16 atoms, 196 k-points, cell with vacuum) to 2.1 min (8 atoms, 1,764 k-points) on 4 vCPUs (AMD EPYC), summing to 5.7 min.", "r²SCAN single point, 6 runs: from 54 s (16 atoms, 882 k-points) to 3.7 min (64 atoms, 42 k-points, cell with vacuum) on 16 vCPUs (AMD EPYC), summing to 11 min.", "Together these used 7.0 vCPU-hours.", "These runs were for 5 cuts of its faces together."]}}